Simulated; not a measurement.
{"formula": "C12H12N2O16Yb2", "space_group": "P-1", "property": "Bader charges", "method": {"name": "r²SCAN+rVV10, with Bader's analysis of the density", "program": "our DFT code", "known_error": "In our tests on over 100 crystals, our DFT code's and VASP's mean charges of an element differed by 0.01 e in the median, and by about 0.3 e at most, in perchlorates, where our DFT code's match a calculation with all the electrons."}, "notes": ["Sites are numbered by element in the order of the structure's list, and are given only where an element's atoms differ by 0.05 e or more.", "A Bader charge is not an oxidation state: in a salt it's usually smaller, and in an alloy it also counts how the atoms share the space.", "Our own script averages the atoms' charges, and gives any maximum of the density on a bond between two like atoms of a non-metal or metalloid to those atoms.", "The values leave out spin–orbit coupling.", "The remaining notes are on the crystal's structure and ground state.", "r²SCAN binds trivalent Yb too weakly, by about 0.6 eV for each Yb atom beyond its usual error, and divalent YbCl₂ by 0.4, in our tests against measurement. It also puts Yb's filled 4f levels too high, which narrows the gap of a compound of divalent Yb or closes it.", "Beside the open 4f shell of trivalent Ce, Eu or Yb, the gap in r²SCAN+rVV10 usually opens at the 4f levels, and was 4 to 8 times too narrow in our tests on five oxides.", "r²SCAN+rVV10 can choose the wrong magnetic order, or give one to a crystal that really has none."], "caution": "The crystal's structure or ground state is in some doubt; see the notes after the results.", "values": {"mean_charges_e": {"N": -1.29, "H": 0.28, "Yb": 2.29, "C": 1.25, "O": -1.27}, "charges_of_unlike_sites_e": {"H1": 0.11, "H2": 0.12, "H3": 0.62, "H4": 0.65, "H5": 0.12, "H6": 0.09, "C1": 0.35, "C2": 0.32, "C3": 1.55, "C4": 1.77, "C5": 1.74, "C6": 1.74}, "mean_basin_volumes_Å3": {"N": 10.5, "H": 4.6, "Yb": 11.8, "C": 5.9, "O": 15.6}}, "structure": {"cell": {"a": 6.568, "b": 7.71, "c": 9.059, "alpha": 95.75, "beta": 111.7, "gamma": 94.32}, "sites": [["N", "2i", 0.0673, 0.375, 0.4091], ["H", "2i", 0.0178, 0.8289, 0.7823], ["H", "2i", 0.0392, 0.7783, 0.4504], ["H", "2i", 0.063, 0.4357, 0.9044], ["H", "2i", 0.1047, 0.2387, 0.8846], ["H", "2i", 0.2423, 0.2923, 0.2705], ["H", "2i", 0.2491, 0.7394, 0.6285], ["Yb", "2i", 0.3794, 0.7653, 0.2155], ["C", "2i", 0.0983, 0.6787, 0.5287], ["C", "2i", 0.1277, 0.2351, 0.3193], ["C", "2i", 0.1638, 0.5387, 0.4341], ["C", "2i", 0.2401, 0.0994, 0.4229], ["C", "2i", 0.3888, 0.0364, 0.9839], ["C", "2i", 0.4167, 0.5298, 0.9245], ["O", "2i", -0.0003, 0.6835, 0.0988], ["O", "2i", 0.2498, 0.9546, 0.3517], ["O", "2i", 0.28, 0.9892, 0.0633], ["O", "2i", 0.3061, 0.5812, 0.3792], ["O", "2i", 0.2829, 0.6279, 0.9469], ["O", "2i", 0.3136, 0.1381, 0.5725], ["O", "2i", 0.3353, 0.1384, 0.8793], ["O", "2i", 0.4238, 0.4735, 0.7927]], "relaxed_in": "r²SCAN+rVV10", "starting_structure": "a measured one from the Crystallography Open Database"}, "ground_state": {"method": "r²SCAN+rVV10", "program": "our DFT code", "energy_above_hull_meV_per_atom": 118, "magnetic_order": "antiferromagnetic", "kind_of_order_is_decided_in_this_method": false}, "notes_on_the_results": {"notes": ["The remaining notes are on the crystal's structure and ground state.", "The magnetic order is undecided, since the lowest states are too close to rank with confidence."]}, "run_times": {"this_property": ["Our DFT code, r²SCAN+rVV10 single point with Bader charges (44 atoms, 96 k-points, spin-polarised): 9.7 min on 16 vCPUs (AMD EPYC)."]}}